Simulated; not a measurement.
{"formula": "GaP", "space_group": "F-43m", "property": "the electronic and static permittivities, Born charges and optical vibrations at Γ", "method": {"name": "the dielectric response, starting from the crystal as relaxed in r²SCAN+D4", "program": "our DFT code", "run_in": "r²SCAN+D4", "as_run": ["Our DFT code calculated the response to a field by perturbation theory in r²SCAN, and the vibrations at Γ from displacements in r²SCAN+D4, for the relaxed crystal."], "by_quantity": ["birefringence: r²SCAN, of the electrons alone, at long wavelengths; in size", "electronic permittivity: r²SCAN", "refractive index: r²SCAN, of the electrons alone, at long wavelengths"], "in_general": "Perturbation theory gives the electronic permittivity and, except in most magnets, the Born charges. Where it can't take the ground state's functional, another stands in. Harmonic vibrations give the ions' part. Against measurements, r²SCAN's electronic permittivity was typically 5% off (HSE06's 2%), at worst 31% high or 66% low, and the top frequency 3%. Across 120 crystals, r²SCAN's static permittivity was typically 4% off below 20, and 21% above. Our DFT code gives the electrons' response and force constants. A repeat uses VASP. Our own scripts take slopes where runs give only forces or Berry phases, impose symmetry and sum rules, find the modes, and apply Gonze and Lee's formulas."}, "notes": ["Our DFT code calculated the response to a field by perturbation theory in r²SCAN, and the vibrations at Γ from displacements in r²SCAN+D4, for the relaxed crystal."], "values": {"electronic_permittivity": "9.3 (in r²SCAN)", "static_permittivity": 11.3, "refractive_index": "3.05 (in r²SCAN)", "birefringence": "0 (in r²SCAN)", "lowest_optical_vibration_at_Γ_in_cm⁻¹": 365, "highest_vibration_at_Γ_without_the_longitudinal_shift_in_cm⁻¹": 365, "highest_vibration_at_Γ_with_the_longitudinal_shift_in_cm⁻¹": 401}, "structure": {"cell": {"a": 5.431}, "sites": [["Ga", "4a", 0, 0, 0], ["P", "4c", 0.25, 0.25, 0.25]], "relaxed_in": "r²SCAN+D4", "starting_structure": "a measured one from the Crystallography Open Database"}, "notes_on_the_results": {"notes": ["Electronic permittivity ε∞, with the ions held: 9.30. Well below the gap and above the vibrations, the mean gives a refractive index of 3.050.", "Born charges in e, as means over directions: Ga +2.13, P −2.13.", "Static permittivity, with the ions free and the cell held: 11.3. The ions' part comes from the vibration at 365 cm⁻¹, whose kinetic energy is 69% P and 31% Ga.", "Optical vibrations at Γ, without the longitudinal shift, in cm⁻¹: 365* (×3). Those marked * are infrared-active. With the field that a long polar wave brings, the highest frequency in any direction is 401 cm⁻¹."]}, "run_times": {"this_calculation": ["Our DFT code, r²SCAN+D4 finite-difference Γ-point phonons with their ground state (2 atoms, 7×7×7 k-mesh): 4 s on 4 vCPUs (Intel Xeon).", "Our DFT code, r²SCAN DFPT permittivity and Born charges with their ground state (2 atoms, 7×7×7 k-mesh, 8×8×8 k-mesh for the field's response in a reduced basis): 16 s on 4 vCPUs (Intel Xeon).", "Together these used 80 vCPU-seconds."]}}